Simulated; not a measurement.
{"formula": "CsBSe3", "space_group": "P2_1/c", "property": "band gap", "method": {"name": "HSE06, without phonons or spin–orbit coupling, but for the values that name the coupling", "program": "dft", "known_error": "In our tests on 150 semiconductors to which it gave 1 to 4 eV, HSE06 missed the measured gap by 0.3 eV on average, and was up to about 1 eV too narrow in ionic ones."}, "notes": ["HSE06's band edges were sought on its k-mesh, at points where the ground state's bands lie at or near their edges, and where its own levels pointed to a narrower gap. So a place that symmetry doesn't fix is usually taken from those bands, and is only rough.", "Coordinates of k are in the reciprocal axes of the conventional cell."], "structure": {"cell": {"a": 7.515, "b": 12.747, "c": 6.162, "beta": 107.02}, "sites": [["Cs", "4e", 0.241, 0.0768, 0.2879], ["B", "4e", 0.2011, 0.7297, 0.1542], ["Se", "4e", 0.0437, 0.6935, 0.8315], ["Se", "4e", 0.2959, 0.5923, 0.3189], ["Se", "4e", 0.4382, 0.6824, 0.6622]], "relaxed_in": "r²SCAN+rVV10", "starting_structure": "a measured one from the Crystallography Open Database"}, "values": {"band_gap_eV": 2.64, "gap_type": "indirect", "valence_top_at": "near k = (0.06, 0, −0.16)", "conduction_bottom_at": "near k = (0.2, 0, 0.33)", "least_direct_gap_eV": 2.76, "least_direct_gap_at": "near k = (0.12, 0, −0.21)", "band_gap_with_spin_orbit_eV": 2.64}, "ground_state": {"method": "r²SCAN+rVV10", "program": "dft", "energy_above_hull_meV_per_atom": 0, "band_gap_eV": 1.96, "magnetic_order": "none"}, "notes_on_the_results": {"notes": ["Spin–orbit coupling doesn't change the gap in r²SCAN on this structure, and so is taken not to change HSE06's."]}, "run_times": {"this_property": ["HSE06 single point with band energies (20 atoms, 18 k-points, bands at 10 k-points): 41 s on 32 vCPUs (AMD EPYC).", "r²SCAN single point (20 atoms, 20 k-points): 19 s on 4 vCPUs (AMD EPYC).", "r²SCAN single point (20 atoms, 90 k-points): 15 s on 16 vCPUs (AMD EPYC).", "r²SCAN single point with band energies, 2 runs (20 atoms, 20 k-points): 17 s (bands at 48 k-points) and 22 s (bands at 60 k-points) on 16 vCPUs (AMD EPYC).", "r²SCAN single point with band energies, 2 runs (20 atoms, 20 k-points, bands at 11 k-points): 25 to 26 s each on 4 vCPUs (AMD EPYC).", "r²SCAN+SOC single point with band energies (20 atoms, 20 k-points, with a search for the band edges over many further k-points): 34 s on 16 vCPUs (AMD EPYC).", "Together these used 50 vCPU-minutes.", "Of these, the runs added for a study of the band edges with spin–orbit coupling (methods run: r²SCAN, r²SCAN+SOC) used 28 vCPU-minutes.", "A calculation may also rest on runs that weren't added for it."]}}